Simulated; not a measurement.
{"formula": "Li4UO5", "space_group": "I4/m", "property": "point defect", "of": {"defect": "C on O's site", "site": ["O", "2b", 0, 0, 0.5]}, "method": {"name": "r²SCAN supercell at one k-point, searched from several starting structures in PBEsol, relaxed in VASP, given its energies by single points in our DFT code, corrected for its size, and set against HSE06's band edges", "program": "VASP 6.6.1 for the supercells' structures, with our DFT code for their energies, our DFT code for the band edges and the permittivity, and pydefect 0.10.1 for the correction", "known_error": "Twenty-four acceptors' levels were 0.26 eV from measured ones on average, and mostly too deep; formation energies were 0.5 eV off for Schottky and Frenkel pairs, nearly all in halides, and a like calculation of neutral oxygen vacancies was 0.8 eV off. All those tests but the oxygen vacancies' had VASP's energies for the supercells, and not our DFT code's. The cells weren't relaxed again in our DFT code, which would usually change the energies only slightly. A capture's relaxation and emission peak are more sensitive to that."}, "notes": ["The remaining notes are on the crystal's structure and ground state.", "Where empty 5f levels set the gap, that in r²SCAN can be far narrower than a hybrid functional's, and we haven't tested it against measurement.", "With spin–orbit coupling a gap in r²SCAN is usually too narrow, so it needn't be nearer the real one than the gap without."], "caution": "Some of these results are doubtful; see the notes after them.", "structure": {"cell": {"a": 6.689, "c": 4.44}, "sites": [["Li", "8h", 0.1854, 0.4191, 0], ["U", "2a", 0, 0, 0], ["O", "2b", 0, 0, 0.5], ["O", "8h", 0.0868, 0.7112, 0]], "relaxed_in": "r²SCAN", "starting_structure": "a calculated one from the Materials Project"}, "values": {"host_band_gap_eV": 4.03, "stable_charges": null, "transition_levels": [{"charges": "+4/+3", "above_valence_band_eV": 1.59, "below_conduction_band_eV": 2.44}, {"charges": "+3/+2", "above_valence_band_eV": null, "below_conduction_band_eV": null}, {"charges": "+2/0", "above_valence_band_eV": null, "below_conduction_band_eV": null}, {"charges": "0/-1", "above_valence_band_eV": 2.77, "below_conduction_band_eV": 1.26}, {"charges": "-1/-2", "above_valence_band_eV": 3.03, "below_conduction_band_eV": 1.01}], "formation_energy_with_fermi_level_at_valence_band_top_eV": {"+4": -3.52, "+3": -1.92, "+2": null, "+1": 3.28, "0": 5.85, "-1": 8.62, "-2": 11.65}, "formation_energy_with_fermi_level_in_mid_gap_eV": null, "growth_for_these_energies": {"favours_the_defect": "most", "chemical_potentials_from_elements_at_0_K_eV": {"C": -0.04, "O": -2.92}, "in_equilibrium_with": ["solid Li₆UO₆ from the Materials Project", "solid Li₂CO₃ from the Materials Project", "solid Li₃UO₄ from the Materials Project"]}, "unpaired_electrons": {"+4": 0, "+3": 1, "+2": 0, "0": 2, "-1": 1, "-2": 0}}, "ground_state": {"method": "r²SCAN", "program": "our DFT code", "energy_above_hull_meV_per_atom": 0, "magnetic_order": "none"}, "notes_on_the_results": {"notes": ["Charges from +4 to −2 were calculated, in a supercell of 80 atoms whose images lie 9.5 Å apart. There, at one mean-value k-point, away from Γ, VASP relaxed 28 defect structures with PBEsol, and then, with r²SCAN, the best at each charge that the defect held. A relaxation stops, often at its first step in the second functional, once it is predicted to gain under 4 meV more in the first or 8 meV in the second, and that gain is counted. One that runs out of steps may have up to 50 meV left. The size correction (after Kumagai and Oba) uses a static permittivity of 13 to 22 by axis. Of two sites it is on the one that is lowest at a charge of −2, by 0.53 eV in PBEsol. Its other charges were started only there, and on another site its levels may differ.", "Aligned by the mean electrostatic potential, HSE06's valence-band top lies 0.79 eV below r²SCAN's, and its conduction-band bottom 0.89 eV above r²SCAN's, whose gap is 2.36 eV with the supercell's settings. These values leave out spin–orbit coupling, which narrows the ground state's gap by 0.42 eV. Unless it is said below, a deep level stays put while those edges move, so its depth changes by that edge's shift.", "The formation energies and levels are from single points in our DFT code with r²SCAN, at the same k-point, on the structures that VASP relaxed: the perfect cell's and the defect's at charges of +4, +3, +2, +1, 0, −1 and −2. The elements' energies are our DFT code's too, as the chemical potentials are. The structures, the spins, the orbitals that decide which states count and the relaxation that follows a capture are VASP's. So are r²SCAN's own gap and band edges above, and the energy by which the perfect crystal traps a carrier, which therefore compares only roughly with the energies here.", "At a charge of −2, it has 2 U at 2.16 Å and 4 Li at 2.18 Å, where O had 4 Li at 2.17 Å and 2 U at 2.22 Å. At a charge of −1, with one unpaired electron and 93% of the atoms' spin on one C and two U, it has 2 U at 2.17 Å and 4 Li at 2.21 Å, where O had 4 Li at 2.17 Å and 2 U at 2.22 Å. At a charge of 0, with two unpaired electrons and 58% of the atoms' spin on one C, it has 4 Li at 2.25 Å and 2 U at 2.32 Å, where O had 4 Li at 2.17 Å and 2 U at 2.22 Å. At a charge of +3, with one unpaired electron and 84% of the atoms' spin on one U, it has 2 O at 1.31 Å and 2 Li at 2.17 to 2.22 Å, where O had 4 Li at 2.17 Å and 2 U at 2.22 Å (of which 2 Li are now 3.65 to 3.88 Å away and 2 U are now 2.51 to 3.17 Å away), and lies 1.8 Å off the site, and one O atom has moved 0.9 Å off its site. At a charge of +4, it has 2 O at 1.30 Å and 2 Li at 2.16 to 2.31 Å, where O had 4 Li at 2.17 Å and 2 U at 2.22 Å (of which 2 Li are now 3.67 to 3.86 Å away and 2 U are now 2.56 to 3.15 Å away), and lies 1.7 Å off the site, and one Li atom has moved 0.9 Å away from the defect's site.", "At a charge of +2 it or the atoms near it can rearrange, but the best such structure that was found misses being stable by 0.40 eV where it comes nearest: it has 1 O at 1.25 Å, 2 Li at 2.32 to 2.36 Å and 1 U at 2.34 Å, where O had 4 Li at 2.17 Å and 2 U at 2.22 Å (of which 2 Li are now 2.39 to 2.64 Å away and 1 U is now 2.47 Å away), and one O atom has moved 1.8 Å towards the defect's site.", "Much of the conduction-band bottom lies on U, whose 5f levels r²SCAN misplaces, so the defect's levels are less sure than usual.", "The closed shell at a charge of +2 came out unstable beside a stable open one, from whose structure it wasn't started. So a lower form or spin of it may have been missed, and its energy and levels aren't settled. That charge may be the lowest in mid-gap, so the energy there isn't settled.", "These numbers aren't settled, and are only for information. With the Fermi level at the valence-band top, the formation energy came out at 1.07 eV at a charge of +2. Counted from the valence-band top, the runs put the level (+3/0) at 2.59 eV.", "O₂ is taken as no richer than at 1000 K and 1 bar, and all else is at 0 K. With the Fermi level less than 0.88 eV above the valence-band top its energy is below zero, so it would form until it had pushed the Fermi level back.", "The size correction reaches 2.4 eV, so the energy at a charge of +4 is less sure. No charge more positive than +4 was calculated, though it may reach one, so a level may be missing, and the formation energy too high. Each charge's spin was chosen at a k-point that splits degenerate levels, and in PBEsol unless another came close there, so a higher one may be the true one. Only the nearest neighbours are listed, so longer bonds may be left out. HSE06 often makes so wide a gap too narrow, by a few tenths of an eV or, in the widest, by over 2 eV, so levels may lie further from one edge or both than is given, and one just inside the true gap may be missed. The edges' error also passes into the formation energies of charged states, and of those with a shallow or localised carrier.", "With two or more holes, this defect may have a lower structure than the search found, since the atoms around it can then bond or move in more ways than were tried. So the values that this is likeliest to change aren't given, and the others are for the structures that were found.", "The remaining notes are on the crystal's structure and ground state.", "Learned potentials relaxed some other structures of this formula and put them higher, and DFT didn't calculate them, so one may still be lower."]}, "run_times": {"this_property": ["Our DFT code, r²SCAN single point, 9 runs: from 4 s (10 atoms, 96 k-points) to 2.9 min (80 atoms, 1 k-point, spin-polarised, charged cell) on 4 vCPUs, summing to 11 min.", "Our DFT code, HSE06 single point with band energies (10 atoms, 5×5×5 k-mesh, bands at 5 k-points): 42 s on 16 vCPUs (AMD EPYC).", "Our DFT code, r²SCAN single point with band energies (10 atoms, 7×7×7 k-mesh, bands at 4 k-points): 9 s on 4 vCPUs (AMD EPYC).", "Our DFT code, r²SCAN DFPT Γ-point phonons, permittivity and Born charges with their ground state (10 atoms, 160 k-points, 640-point k-mesh for the field's response in a reduced basis, 1,024-point k-mesh for the sum of the electric susceptibility): 1.9 min on 16 vCPUs (AMD EPYC).", "pydefect, finite-size charge corrections, 33 runs: 2 s each on 4 vCPUs, summing to 66 s.", "Its runs, timed or not, include those on the perfect crystal, and any on an element, but not those behind its hull of competing phases."]}}